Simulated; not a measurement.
{"formula": "BaLu2Se4", "space_group": "Pnma", "property": "spin–orbit splittings at the band edges", "method": {"name": "r²SCAN with spin–orbit coupling", "program": "dft", "known_error": "In our tests on 11 semiconductors with no atom heavier than tellurium, r²SCAN's split-off energies were typically 5% under the measured ones (in Carrier and Wei, arXiv:cond-mat/0403409), while its gaps are usually too narrow, and its spin splittings have had only one test against measurement (Sakano et al., arXiv:1205.3005)."}, "notes": ["The bands, and so the gap, were made self-consistent with spin–orbit coupling, with no atom moved.", "The crystal has an inversion, which with time reversal keeps every level twofold, so no band's spins are split.", "The remaining notes are on the crystal's structure and ground state.", "The gap in r²SCAN+rVV10 is typically 20 to 30% too narrow, by our tests."], "caution": "Some of these results are doubtful; see the notes after them.", "structure": {"cell": {"a": 12.615, "b": 4.099, "c": 14.857}, "sites": [["Ba", "4c", 0.2396, 0.25, 0.1661], ["Lu", "4c", 0.0618, 0.25, 0.3914], ["Lu", "4c", 0.0797, 0.25, 0.901], ["Se", "4c", 0.0859, 0.25, 0.5759], ["Se", "4c", 0.2947, 0.25, 0.8426], ["Se", "4c", 0.3761, 0.25, 0.5252], ["Se", "4c", 0.4745, 0.25, 0.2834]], "relaxed_in": "r²SCAN+rVV10", "starting_structure": "a measured one from the Crystallography Open Database"}, "values": {"r²SCAN_gap_without_the_coupling_eV": 1.66, "r²SCAN_gap_with_the_coupling_eV": 1.56, "valence_top_at": "Γ", "conduction_bottom_at": "Γ", "valence_spin_splitting_meV": 0, "valence_spin_splitting_coefficient_α_eV_Å": 0, "conduction_spin_splitting_meV": 0, "conduction_spin_splitting_coefficient_α_eV_Å": 0}, "ground_state": {"method": "r²SCAN+rVV10", "program": "dft", "energy_above_hull_meV_per_atom": 0, "magnetic_order": "none"}, "notes_on_the_results": {"notes": ["Without the coupling, the valence edge at Γ has three levels within 183 meV. With it, the second pair of levels there lies 120 meV lower than the first, and the third 287 meV lower. The closest fit to one threefold level has a split-off energy of 190 meV. That doesn't count as a value, since without the coupling another level lies only 106 meV beyond them, and may be among those pairs.", "Without the coupling, the conduction edge isn't a threefold level that lies clear of the other bands, so it gets no split-off energy."]}, "run_times": {"this_property": ["r²SCAN single point (28 atoms, 12 k-points): 34 s on 4 vCPUs (Intel Xeon).", "r²SCAN single point (28 atoms, 60 k-points): 16 s on 16 vCPUs (AMD EPYC).", "r²SCAN single point with band energies (28 atoms, 12 k-points, bands at 45 k-points): 22 s on 16 vCPUs (AMD EPYC).", "r²SCAN single point with band energies (28 atoms, 12 k-points, bands at 4 k-points): 36 s on 4 vCPUs (Intel Xeon).", "r²SCAN+SOC single point with band energies (28 atoms, 12 k-points, with a search for the band edges over many further k-points): 3.9 min on 16 vCPUs (Intel Xeon).", "Together these used 77 vCPU-minutes."]}}